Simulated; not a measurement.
{"fragment": "O", "formula": "O", "covered_by": "O*, 15 in the cell, or 13.0 a nm²", "face": "NiSi(111)", "about": "Part of a network of reactions for the thermal atomic layer deposition of NiSi on itself. The slab was cut from the crystal at rev-vdW-DF2's lattice (a = 5.156, b = 3.364, c = 5.600 Å), and is 8.2 Å thick, with its lowest 57% of atoms held and Ni and Si outermost. In rev-vdW-DF2 it had the lowest surface energy, by only 1 to 3%, of 39 endings of 9 low-index faces that aren't polar, each in its smallest cell, at chemical potentials midway between those of the film's equilibria with its two neighbouring solids. In rev-vdW-DF2's tests of this slab with Cl, CO and an adatom, a finer k-mesh than the energies' moved an energy of adsorption by up to 0.01 eV (0.8%), a wider cell (where the site was the same) by 0.009 eV (0.7%), and more held layers by 0.03 eV (2.3%), where the percentages are of those energies' mean size.", "method": "Plane-wave PAW DFT in our DFT code. rev-vdW-DF2 made the structures and vibrations, from starts that learned potentials proposed, and r²SCAN+rVV10, optB88-vdW and RPBE are single points on those structures. optB88-vdW is close kin to rev-vdW-DF2, so their agreement shows little. RPBE has no dispersion, so it binds large fragments too weakly, to the slab and to each other. A star marks what is adsorbed. Energies are electronic, with no zero-point energy unless they say so. PET-MAD ran with D3 dispersion. The slab is Ni42Si48, with its lowest 51 atoms held, in a cell of 1.16 nm² by 22.5 Å, with a dipole correction. Its k-mesh is 2×2 shifted for structures and 3×3 shifted for energies, which are extrapolated from a Gaussian smearing of 0.2 eV. Each energy had a search for lower electronic states. rev-vdW-DF2's also tested for a magnet, and the other methods have spin only where it found one. In a bond or a structure the slab's atoms are marked (s) and the layer's (l), and z is from the slab's highest atom under the layer alone. Atoms count as bonded within 1.22 times the sum of their covalent radii plus 0.1 Å, and hollows of different stacking aren't told apart. Wavenumbers are with the slab held still, so by the reduced mass the stretch of a bond to one of its atoms is too low, by up to about half where that atom is much the lighter. The layer is held still too, so the stretch of a heavy atom's bond to one of its light atoms can be several times too low. The layer's copies are spectators, and whatever the equation names is added to them. Every structure has that same count, which stay whole on the slab but are arranged anew, and its energy is taken against the layer alone, as its own search arranged it, which needn't be the lowest way. What is added can squeeze the spectators into the rest of a small cell, which can cost more than on a wide face at this coverage. Only a metal atom that is added, bare or in a complex, may bond to spectators, and not if one of its ligands is their like. Any other bond to one counts as another species, and so as another step. Whether such a layer would form, or last at a process's temperature, isn't tested here.", "the_layer_alone_in_rev-vdW-DF2": {"copies_by_their_bonds": {"O to 2 Si": 9, "O to 1 Ni and 2 Si": 3, "O to 2 Ni and 1 Si": 2, "O to 3 Si": 1}, "copies_under_a_slab_atom": 1, "it_rebuilds_the_face": "It moves atoms of the slab by up to about 1.6 Å."}, "known_errors": ["Against 9 binding energies of H, O and small molecules on Ru, Rh and Ir, derived from measurements, the mean absolute error was 0.33 eV (29% of the mean size) in rev-vdW-DF2, 0.49 (43%) in r²SCAN+rVV10, 0.33 (29%) in optB88-vdW and 0.29 (25%) in RPBE. In rev-vdW-DF2, all of them were too strong. RPBE's error is mostly that of NH₃ and two alkanes, which it binds too weakly or not at all. In rev-vdW-DF2, 7 differences between them of over 0.2 eV (0.61 on average) were 25% off, and 100% had the right sign. So rev-vdW-DF2 missed our pass mark (0.2 eV and 25%, with differences under 50% off and 85% right in sign). Trends between faces are barely tested. No measured case had a halogen, a precursor or a large ligand, or was on Mo or a compound.", "That check is of clean faces. Among spectators only two values were checked, water's binding among O on Ru and CO's barrier to burning among O on Rh (with 0.44 of a layer, against the measured 0.5), and the mean absolute error was 0.18 eV (20% of the mean size) in rev-vdW-DF2, 0.33 (37%) in r²SCAN+rVV10, 0.18 (21%) in optB88-vdW and 0.27 (30%) in RPBE. These are too few for a pass.", "A lower arrangement may exist. A fragment that is no step's reactant has seldom had such a start.", "Of 161 random states and tops on covered faces, a search twice as long from another seed found one lower by over 0.1 eV for 29 (18%), by 1.12 eV at most, and only a higher one for 25. It found one for 1 of the 2 that had none.", "In 14 random cases with no spin in the narrower cells, VASP's r²SCAN+rVV10 gave the saddles' heights over their two ends within 0.008 eV of this program's on average (1.0% of their mean size), and 0.04 eV at worst."], "search": "The learned potential PET-MAD relaxed 118 starts, and then 64 changes to the lowest. Some were set aside, as one of the slab's atoms left its site (11 starts); two spectators came within bonding distance (4 starts); it bonded to a spectator (1 start). Another learned potential relaxed the lowest again. DFT relaxed 3 of the proposed structures.", "reaction": "H2O(g) → O* + H2(g)", "its_energy_eV": {"covered": {"r²SCAN+rVV10": -2.16, "optB88-vdW": -2.12, "RPBE": -1.34, "signs": "agree"}, "clean": {"rev-vdW-DF2": -1.29, "r²SCAN+rVV10": -1.41, "optB88-vdW": -1.39, "RPBE": -0.91}}, "rise_from_the_clean_face_eV": {"r²SCAN+rVV10": -0.74, "optB88-vdW": -0.73, "RPBE": -0.43, "signs": "agree"}, "in_rev-vdW-DF2": {"bonded": "O to 3 Si", "bonded_on_the_clean_face": "O to 2 Si", "bonds_to_the_slab_Å": {"O1–Si(s)": [1.73, 1.78, 1.86]}, "bader_charge_e": -1.68, "work_function_eV": {"the_layer_alone": 6.08, "with_it": 6.06}, "wavenumbers_cm-1": "392 502 618", "to_the_nearest_spectators_Å": ["O1–O(l) 2.48", "O1–O(l) 2.57", "O1–O(l) 2.68"], "structure_Å": "O1 0.00 0.00 -0.69; Si(s) -0.85 -1.30 -1.71; Si(s) -0.17 1.51 -1.51; Si(s) 1.60 -0.73 -0.39; O(l) -2.14 -1.25 -0.75; O(l) 1.08 -1.97 0.56; O(l) 2.42 0.48 0.36"}, "notes_on_the_results": {"doubts": ["O*, with the layer, moves an atom of the slab by about 1.91 Å, so it doesn't simply lie on the face as that was cut."]}, "run_times": ["a search for a fragment's layers with the learned potential PET-MAD (111 atoms): 2,216 s on 16 vCPUs (AMD EPYC).", "anneals by molecular dynamics, and relaxations with a learned potential, and not DFT (105 atoms): 117 s on one shared H100.", "relaxations with a learned potential, and not DFT, 2 runs (105 to 106 atoms): 1 to 2 s each on one shared H100.", "rev-vdW-DF2 relaxation of a slab in our DFT code, 6 runs (105 to 106 atoms): 89 to 237 s each on 16 vCPUs (AMD EPYC, Intel Xeon).", "rev-vdW-DF2 single point on a slab in our DFT code, with a search for lower electronic states, 5 runs (105 to 106 atoms): 26 to 636 s each on 16 vCPUs (AMD EPYC, Intel Xeon).", "a search for a fragment's poses with the learned potential PET-MAD (91 atoms): 83 s on 16 vCPUs (AMD EPYC).", "a search for a fragment's poses among spectators with the learned potential PET-MAD (106 atoms): 1,476 s on 16 vCPUs (Intel Xeon).", "r²SCAN+rVV10 single point on a slab in our DFT code, with a search for lower electronic states, 3 runs (105 to 106 atoms): 198 to 367 s each on 16 vCPUs (AMD EPYC, Intel Xeon).", "optB88-vdW single point on a slab in our DFT code, with a search for lower electronic states, 3 runs (105 to 106 atoms): 46 to 119 s each on 16 vCPUs (AMD EPYC, Intel Xeon).", "RPBE single point on a slab in our DFT code, with a search for lower electronic states, 3 runs (105 to 106 atoms): 57 to 87 s each on 16 vCPUs (AMD EPYC, Intel Xeon).", "rev-vdW-DF2 force constants of an adsorbate by finite differences in our DFT code (106 atoms): 224 s on 16 vCPUs (Intel Xeon)."]}